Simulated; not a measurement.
{"formula": "AgGaTe2", "space_group": "I-42d", "property": "point defect", "of": {"defect": "Ag on Ga's site"}, "method": {"name": "DD-RSH-CAM supercell at one k-point, with the atoms relaxed from where r²SCAN+rVV10 left them after a search in PBEsol, and corrected for its size, with r²SCAN+rVV10's changes of energy in a larger supercell of 96 atoms", "program": "VASP 6.6.1, with our DFT code for the band gap and the permittivities, and pydefect 0.10.1 for the correction", "known_error": "This sort of defect wasn't checked systematically, but donors' levels deeper than 0.1 eV were 0.4 eV from measured ones on average, and anion vacancies' 0.2 eV; those tests had no larger supercell and no relaxation in the hybrid."}, "notes": ["Charges from +2 to −4 were calculated, in a supercell of 48 atoms whose images lie 11.7 Å apart. There, at one mean-value k-point, away from Γ, VASP relaxed 23 defect structures with PBEsol, and then, with r²SCAN+rVV10, the best at each charge that the defect held. A relaxation stops, often at its first step in the second functional, once it is predicted to gain under 4 meV more in the first or 8 meV in the second, and that gain is counted. One that runs out of steps may have up to 50 meV left. The size correction (after Kumagai and Oba) uses a static permittivity of 11.9 to 12.3 by axis.", "Where Ag has a partly filled d or f shell, its levels are less sure, since its starting structures and spins come from semilocal functionals, and a hybrid too can misplace such a shell.", "Only the nearest neighbours are listed, so longer bonds may be left out.", "The remaining notes are on the crystal's structure and ground state.", "r²SCAN+rVV10 puts Cu's and Ag's filled d levels too high, so such a compound's gap is typically 0.6 to 1.1 eV too narrow, and can close.", "With spin–orbit coupling a gap in r²SCAN+rVV10 is usually too narrow, so it needn't be nearer the real one than the gap without."], "caution": "Some of these results are doubtful; see the notes after them.", "values": {"host_band_gap_eV": 1.59, "stable_charges": [0, -1, -2], "transition_levels": [{"charges": "0/-1", "above_valence_band_eV": null, "below_conduction_band_eV": null}, {"charges": "-1/-2", "above_valence_band_eV": null, "below_conduction_band_eV": null}]}, "structure": {"cell": {"a": 6.327, "c": 12.049}, "sites": [["Ag", "4a", 0, 0, 0], ["Ga", "4b", 0, 0, 0.5], ["Te", "8d", 0.2685, 0.25, 0.125]], "relaxed_in": "r²SCAN+rVV10", "starting_structure": "a measured one from the Crystallography Open Database"}, "ground_state": {"method": "r²SCAN+rVV10", "program": "our DFT code", "energy_above_hull_meV_per_atom": 0, "magnetic_order": "none"}, "notes_on_the_results": {"notes": ["VASP then relaxed the perfect cell and five of the defect's structures in DD-RSH-CAM, on the same lattice but without dispersion forces. The perfect cell's atoms moved by up to 0.03 Å, which gained 0.04 eV, and the defect's structures were given the same moves beforehand. The valence-band top is the perfect cell's highest level, moved by r²SCAN's step from its k-point to the true top. The gap of 1.59 eV is DD-RSH-CAM's by our DFT code on r²SCAN's structure, plus the 0.05 eV by which relaxing widened it at the cell's k-point. These values leave out spin–orbit coupling, which narrows the ground state's gap by 0.18 eV. DD-RSH-CAM's share of exact exchange falls from 100% at short range to 10% at long range, which is the inverse of the crystal's electronic permittivity, and is half way between at 0.4 Å.", "A carrier is widely spread in the hybrid. In so small a cell its exchange with itself and the size correction then make its level too deep, so that isn't settled. In our tests such acceptors came out 0.15 to 0.35 eV deeper than measured.", "A charge of +1 isn't counted, since its last carriers are probably the band's own, which only so small a cell holds near the defect.", "With r²SCAN+rVV10, VASP also relaxed the states that are stable or nearly so in a larger supercell, of 96 atoms whose images lie 14.7 Å apart, and corrected them likewise. That changed their energies by +0.09 eV at +1, +0.06 eV at 0, +0.05 eV at −1 and −0.04 eV at −2. DD-RSH-CAM wasn't run in that cell, and its energies at those charges are given the same changes.", "As the Fermi level rises through the gap, the defect's charge seems to go from +1 to 0, then −1, then −2. (+1/0) isn't settled, and came out 0.01 eV above the valence-band top and 1.57 eV below the conduction-band bottom. (0/−1) isn't settled, and came out 0.27 eV above the valence-band top and 1.32 eV below the conduction-band bottom. (−1/−2) isn't settled, and came out 0.64 eV above the valence-band top and 0.95 eV below the conduction-band bottom.", "Counting from the valence-band top, the study from r²SCAN+rVV10's energies, in HSE06's gap of 1.2 eV, has (0/−1) at 0.08 eV; (−1/−2) at 0.38 eV. That puts (0/−1) 1.16 eV and (−1/−2) 0.87 eV below HSE06's conduction-band bottom.", "At a charge of −2, it has 4 Te at 2.73 Å, where Ga had 4 Te at 2.62 Å. At a charge of −1, with one unpaired electron and 39% of the atoms' spin on two Te, it has 4 Te at 2.71 to 2.74 Å, where Ga had 4 Te at 2.62 Å. At a charge of 0, it has 4 Te at 2.71 to 2.74 Å, where Ga had 4 Te at 2.62 Å. At a charge of +1, with one unpaired electron and 33% of the atoms' spin on two Te, it has 4 Te at 2.70 to 2.74 Å, where Ga had 4 Te at 2.62 Å.", "The defect's own relaxation in DD-RSH-CAM gained 0.02 eV at +2, 0.02 eV at +1, 0.02 eV at 0, 0.02 eV at −1 and 0.02 eV at −2. At a charge of +1, 0 and −1 a carrier has a wide orbital, which in so small a cell gains up to 0.17 eV too much by exchange with itself, so it may be bound that much less.", "The following capture's numbers are only for information, and aren't settled, since its level isn't. At a charge of −1 the defect can capture an electron from the conduction-band bottom, which frees 0.95 eV. The atoms then move, by 2.1 amu^½ Å in mass-weighted distance, and give 0.09 eV to phonons, so the emission peaks at 0.86 eV. Of that relaxation, 0.04 eV is the correction for the cell's size, mostly for the ions' polarisation beyond it. The motion and its forces are only those within the cell. They relax too little within the cell for the phonons' energy to be told from noise, but by a classical estimate the band is 0.16 eV wide at half its height at 300 K. As it came, that energy is 19 meV, for a Huang–Rhys factor of 4.5, which is only for information. The two states' parabolas cross 2.1 eV up, which is the classical barrier to capture without light. Any error in DD-RSH-CAM's gap passes into these energies.", "In r²SCAN another spin lay about as low at a charge of 0. The hybrid may not have been run with that spin, so such a charge may be more stable than it seems here.", "The remaining notes are on the crystal's structure and ground state.", "Learned potentials relaxed some other structures of this formula and put them higher, and DFT didn't calculate them, so one may still be lower."]}, "run_times": {"this_property": ["Our DFT code, r²SCAN DFPT permittivity and Born charges with their ground state (8 atoms, 147 k-points, further k-points of its own for the field's response): 41 s on 16 vCPUs (AMD EPYC).", "Our DFT code, RPA@r²SCAN dielectric matrix at one q-point with its ground state (8 atoms, 4 k-points, 1,006 empty bands, 150 eV screening cutoff): 17 s on 16 vCPUs (AMD EPYC).", "Our DFT code, DD-RSH-CAM single point (8 atoms, 75 k-points): 32 s on 16 vCPUs (AMD EPYC).", "Our DFT code, DD-RSH-CAM's screened stand-in single point with band energies (8 atoms, 75 k-points, bands at 1 k-point): 45 s on 16 vCPUs (AMD EPYC).", "Our DFT code, r²SCAN single point, 2 runs (8 atoms): 6 s (36 k-points) and 11 s (147 k-points) on 4 vCPUs (AMD EPYC).", "Our DFT code, r²SCAN single point with band energies, 3 runs (8 atoms): from 11 s (5×5×5 k-mesh, bands at 3 k-points) to 21 s (5×5×5 k-mesh, bands at 61 k-points) on 4 vCPUs, summing to 43 s.", "Our DFT code, HSE06 single point with band energies (8 atoms, 75 k-points, bands at 1 k-point): 46 s on 16 vCPUs (Intel Xeon 6975P-C).", "Our DFT code, HSE06 single point (8 atoms, 75 k-points): 53 s on 16 vCPUs (Intel Xeon).", "Our DFT code, r²SCAN DFPT Γ-point phonons, permittivity and Born charges with their ground state (8 atoms, 147 k-points, further k-points of its own for the field's response): 2.3 min on 16 vCPUs (AMD EPYC).", "pydefect, finite-size charge corrections, 31 runs: 2 to 3 s each on 4 vCPUs, summing to 72 s.", "Its runs, timed or not, include those on the perfect crystal, and the semilocal search for the defect's structures."]}}